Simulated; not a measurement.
{"formula": "Gd(OH)2I", "space_group": "P2_1/m", "property": "Mössbauer parameters", "of": {"nucleus": "155Gd"}, "method": {"name": "r²SCAN+rVV10", "program": "dft", "known_error": "In our tests its isomer shifts missed 17 measured ones by 0.02 mm/s on average, of a range of 0.7."}, "notes": ["The parameters are for atoms at rest. Velocities are for the γ ray of 86.5 keV. The coupling is eQVzz, for the ground level's tabulated quadrupole moment Q of +1270 mb (Stone, IAEA, INDC(NDS)-0833, 2021).", "The isomer shift is against a source in SmPd₃, from the density at the nucleus by a straight line that is fitted to the measured shifts of 17 sites. Thirteen of those sites are in closely related silicides, and none is in an oxide. In our tests on three metals, Vzz was 0.4 to 1.6 times the measured one.", "Spin–orbit coupling is left out, which can move the gradients at and beside Gd and I. In our tests it moved some heavy elements' by next to nothing, and Bi's in Bi₂Se₃ by over half.", "The gradients are those of the magnetic state, whose order, uneven filling of the orbitals or slight distortion can give a site a gradient or an asymmetry that the structure's symmetry forbids.", "The remaining notes are on the crystal's structure and ground state.", "The gap in r²SCAN+rVV10 is typically 20 to 30% too narrow, by our tests.", "With spin–orbit coupling a gap in r²SCAN+rVV10 is usually too narrow, so it needn't be nearer the real one than the gap without.", "r²SCAN+rVV10 can choose the wrong magnetic order, or give one to a crystal that really has none."], "structure": {"cell": {"a": 6.342, "b": 3.86, "c": 7.448, "beta": 109.44}, "sites": [["Gd", "2e", 0.2081, 0.25, 0.3997], ["O", "2e", 0.0555, 0.25, 0.6468], ["O", "2e", 0.6071, 0.25, 0.4314], ["H", "2e", 0.1591, 0.25, 0.7764], ["H", "2e", 0.612, 0.25, 0.3028], ["I", "2e", 0.7198, 0.25, 0.9248]], "relaxed_in": "r²SCAN+rVV10", "starting_structure": "a calculated one, made by putting other elements into a structure from the Materials Project or the Crystallography Open Database and relaxing it with the learned potential PET-OMat"}, "values": {"sites": {"Gd": {"isomer_shift_mm_per_s": 0.57, "quadrupole_coupling_mm_per_s": 7.28, "Vzz_1e21_V_per_m2": 16.5, "asymmetry": 0.3, "Vzz_axis": "at 60° to its shortest bond (to O)"}}}, "ground_state": {"method": "r²SCAN+rVV10", "program": "dft", "energy_above_hull_meV_per_atom": 0, "magnetic_order": "antiferromagnetic"}, "notes_on_the_results": {"notes": ["No hyperfine field is given, since in our tests at Eu and Gd its contact part was 3 to 8 times the whole measured field."]}, "run_times": {"this_property": ["r²SCAN+rVV10 single point with electric field gradients (24 atoms, 120 k-points, spin-polarised): 52 s on 16 vCPUs (Intel Xeon)."]}}